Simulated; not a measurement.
{"formula": "CsAl(NH2)4", "space_group": "P4/n", "property": "electric field gradients and quadrupole couplings", "method": {"name": "r²SCAN+rVV10", "program": "dft", "known_error": "In our tests on 74 crystals, 83 quadrupole couplings of various elements lay typically 10% from the measured ones, and within 25% four times in five, though small ones can be far off."}, "notes": ["The gradients are for atoms at rest. Vzz is the tensor's principal value of largest size. A coupling is the size of eQVzz/h, for the isotope's tabulated quadrupole moment Q (Stone, IAEA, INDC(NDS)-0833, 2021). A site's number counts its element's sites in the structure's order.", "Our tests had no ²H, and no ¹⁴N in a molecule. Where water or a CH₃, NH₃ or NH₄ group turns, a measured coupling is an average, and can be far smaller.", "The remaining notes are on the crystal's structure and ground state.", "The gap in r²SCAN+rVV10 is typically 20 to 30% too narrow, by our tests."], "caution": "The crystal's structure or ground state is in some doubt; see the notes after the results.", "values": {"sites": {"Cs": {"Vzz_1e21_V_per_m2": 6.0, "asymmetry": 0.0, "isotope": "133Cs", "quadrupole_coupling_size_MHz": 0.497, "highest_NQR_line_MHz": 0.107}, "Al": {"Vzz_1e21_V_per_m2": -0.89, "asymmetry": 0.0, "Vzz_axis": "along c", "isotope": "27Al", "quadrupole_coupling_size_MHz": 3.15, "highest_NQR_line_MHz": 0.946}, "N": {"Vzz_1e21_V_per_m2": -6.97, "asymmetry": 0.74, "isotope": "14N", "quadrupole_coupling_size_MHz": 3.45, "highest_NQR_line_MHz": 3.22}, "H1": {"Vzz_1e21_V_per_m2": 3.71, "asymmetry": 0.13, "isotope": "2H", "quadrupole_coupling_size_MHz": 0.257, "highest_NQR_line_MHz": 0.201}, "H2": {"Vzz_1e21_V_per_m2": 3.78, "asymmetry": 0.14, "isotope": "2H", "quadrupole_coupling_size_MHz": 0.261, "highest_NQR_line_MHz": 0.205}}}, "structure": {"origin_choice": 2, "cell": {"a": 7.389, "c": 5.212}, "sites": [["Cs", "2c", 0.25, 0.25, 0.2491], ["Al", "2a", 0.25, 0.75, 0], ["N", "8g", 0.0762, 0.6698, 0.2283], ["H", "8g", 0.0345, 0.4095, 0.7959], ["H", "8g", 0.0702, 0.7283, 0.404]], "relaxed_in": "r²SCAN+rVV10", "starting_structure": "a measured one from the Crystallography Open Database"}, "ground_state": {"method": "r²SCAN+rVV10", "program": "dft", "energy_above_hull_meV_per_atom": 0, "magnetic_order": "none"}, "notes_on_the_results": {"notes": ["By Löwdin's projections, Al's p orbital along the axis of Vzz holds 0.41 electrons, and the two across it 0.46 each on average. These counts move charge from anions to cations, so they compare only between sites with like neighbours, and to about 0.03 electron. In our tests an imbalance of under 0.2 electron followed the gradient poorly.", "The remaining notes are on the crystal's structure and ground state.", "Its volume ends 7% smaller than in the measured structure from which it began, which is beyond the usual error."]}, "run_times": {"this_property": ["r²SCAN+rVV10 single point with electric field gradients (28 atoms, 128 k-points): 7 s on 16 vCPUs (AMD EPYC).", "r²SCAN+rVV10 single point (28 atoms, 128 k-points): 7 s on 16 vCPUs (AMD EPYC).", "Together these used 3.7 vCPU-minutes."]}}